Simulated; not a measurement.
{"formula": "Tl3Fe2Se4", "space_group": "C2/m", "property": "Mössbauer parameters", "of": {"nucleus": "57Fe"}, "method": {"name": "r²SCAN+rVV10", "program": "dft", "known_error": ""}, "notes": ["The parameters are for atoms at rest. Velocities are for the γ ray of 14.41 keV. The splitting has the sign of eQVzz, for the excited level's tabulated quadrupole moment Q of +160 mb (Stone, IAEA, INDC(NDS)-0833, 2021).", "The isomer shift is against α-iron, at room temperature, from the density at the nucleus by a straight line that is fitted to the measured shifts of 37 sites. A negative field opposes the moment. The field isn't given as a value for a crystal with a gap, or with O, S, F, Cl or Br, since in high-spin iron(III) salts the functional gives only about 55% of the measured one, and in high-spin iron(II) salts the orbital and dipolar parts, which are left out, can cancel most of it.", "Spin–orbit coupling is left out, which can move the gradients at and beside Tl. In our tests it moved some heavy elements' by next to nothing, and Bi's in Bi₂Se₃ by over half.", "The gradients are those of the magnetic state, whose order, uneven filling of the orbitals or slight distortion can give a site a gradient or an asymmetry that the structure's symmetry forbids.", "The remaining notes are on the crystal's structure and ground state.", "r²SCAN's large moments can open a gap in a chalcogenide or pnictide of Fe, Co or Ni that is really a metal, as FeSe is, though a real gap may also be over twice as wide.", "r²SCAN+rVV10 can choose the wrong magnetic order, or give one to a crystal that really has none."], "caution": "The crystal's structure or ground state is in some doubt; see the notes after the results.", "values": {"sites": {"Fe": {"isomer_shift_mm_per_s": 0.38, "quadrupole_splitting_mm_per_s": 0.89, "Vzz_1e21_V_per_m2": 5.0, "asymmetry": 0.67, "Vzz_axis": "at 46° to its shortest bond (to Se)", "contact_hyperfine_field_T": null, "spin_moment_in_atomic_sphere_μB": 3.29}}}, "structure": {"cell": {"a": 14.887, "b": 3.992, "c": 9.41, "beta": 120.11}, "sites": [["Tl", "2a", 0, 0, 0], ["Tl", "4i", 0.3719, 0, 0.2525], ["Fe", "4i", 0.2992, 0, 0.6165], ["Se", "4i", 0.1163, 0, 0.4109], ["Se", "4i", 0.3055, 0, 0.8707]], "relaxed_in": "r²SCAN+rVV10", "starting_structure": "a calculated one from the Alexandria database"}, "ground_state": {"method": "r²SCAN+rVV10", "program": "dft", "energy_above_hull_meV_per_atom": 9, "magnetic_order": "antiferromagnetic"}, "notes_on_the_results": {"notes": ["At Fe the calculation gives a contact hyperfine field of −14.7 T.", "By Löwdin's projections, Fe's d orbitals hold 6.45 electrons, and dxy + dx²−y² − (dxz + dyz)/2 − dz² is +0.23, with z along the axis of Vzz. These counts move charge from anions to cations, so they compare only between sites with like neighbours, and to about 0.03 electron. A positive imbalance makes Vzz more positive, but uneven p orbitals, which aren't counted, often outweigh it.", "The remaining notes are on the crystal's structure and ground state.", "In its magnetic order, a distortion strains the crystal by up to 1.8% and shifts atoms by up to 0.09 Å, which is averaged out in the structure that is given."]}, "run_times": {"this_property": ["r²SCAN+rVV10 single point with electric field gradients (18 atoms, 80 k-points, spin-polarised): 44 s on 16 vCPUs (Intel Xeon).", "r²SCAN+rVV10 single point (18 atoms, 80 k-points, spin-polarised): 56 s on 16 vCPUs (Intel Xeon).", "Together these used 27 vCPU-minutes."]}}